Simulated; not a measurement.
{"formula": "Ti3VIn2N2", "space_group": "P3m1", "property": "magnetocrystalline anisotropy and orbital moments", "method": {"name": "r²SCAN with spin–orbit coupling, in the projected form, by second variation, summed by tetrahedra", "program": "dft", "known_error": "On 20 ferromagnetic metals in our tests, given their measured structures and orders, it had the measured easy direction for 16 and the anisotropy constant within a factor of two for 10, but another order can reverse its sign. r²SCAN has no unique form for spins that can tilt. On 60 random magnets with small cells, in the DFT code but with smearing, older PAW data and coarser k-meshes, the spin–orbit part in its multicollinear form, which we trust less, differed from the projected form's by a median of 21%, and had the other sign for 6. In the projected form, second variation came within 10% of self-consistent runs for 56 of the 58 of those that had both."}, "notes": ["The anisotropy is for 0 K, and includes the dipolar energy. We haven't tested the orbital moments against measurements.", "An element's sites are numbered as they come in the structure.", "The remaining notes are on the crystal's structure and ground state.", "r²SCAN can give a metal moments that are too large, or that the real one lacks, and can choose the wrong order."], "caution": "The crystal's structure or ground state is in some doubt; see the notes after the results.", "values": {"anisotropy_constant_MJ_per_m3": 0.1, "anisotropy_energy_meV_per_magnetic_atom": 0.072, "easy_axis": "[0.50 1 −0.56]", "hard_axis": "a", "direction_is_clear_of_the_k_point_error": true, "orbital_moments_μB": {"spins along [0.50 1 −0.56]": {"Ti1": 0.0, "V": -0.014}, "spins along [0.50 1 0.06]": {"Ti1": -0.005, "V": -0.016}}}, "structure": {"cell": {"a": 3.052, "c": 13.914}, "sites": [["Ti", "1a", 0, 0, 0], ["Ti", "1a", 0, 0, 0.3444], ["Ti", "1b", "1/3", "2/3", 0.5071], ["V", "1b", "1/3", "2/3", 0.8455], ["In", "1a", 0, 0, 0.6792], ["In", "1b", "1/3", "2/3", 0.1725], ["N", "1c", "2/3", "1/3", 0.4255], ["N", "1c", "2/3", "1/3", 0.922]], "relaxed_in": "r²SCAN", "starting_structure": "a calculated one from the Open Quantum Materials Database"}, "ground_state": {"method": "r²SCAN", "program": "dft", "energy_above_hull_meV_per_atom": 38, "magnetic_order": "antiferromagnetic"}, "notes_on_the_results": {"notes": ["In the calculated order, spins are opposed in 2/3 of the V–V pairs at 3.05 Å. The real crystal's pattern can be another.", "Spin–orbit coupling is added to the collinear state by second variation. In r²SCAN the spin moments within atomic spheres are Ti1 ±0.14, V ±1.03 μB.", "The easiest direction is [0.50 1 −0.56]. Spins along [0.50 1 0.06] cost 0.072 meV per magnetic atom more, and along a, the hardest, 0.098. The barrier between the first two is K = 0.103 MJ/m³, to within about 0.008 from the k-points and how they are summed. The order has less symmetry than the crystal, and this is for the domain whose spins are reversed by the shortest step along [110] and kept by that along a.", "In meV per magnetic atom, the energy along [0.50 1 0.06] less that along [0.50 1 −0.56] is made of +0.061 from spin–orbit coupling in second variation with smearing, +0.002 from removing the smearing and +0.009 from the dipolar fields between the atoms (without a sample's shape). Half the change in each element's spin–orbit energy is Ti +0.005, V +0.045, In +0.011, N +0.000. That splits what two elements cause together equally between them, and would add up to the first part if second order were exact.", "Orbital moments are means over a site's atoms, projected on orthogonalised (Löwdin) atomic orbitals, in second variation, and positive where parallel to the atom's spin.", "The dipolar part is summed over the spin density of the run without spin–orbit coupling. It leaves out each atom's field on itself, taking an atom to be all the points that lie nearest to it.", "In its projected form, r²SCAN sees the spin density only along the direction that is being tested, so a tilt of the spins away from that direction has no exchange field.", "The finest k-mesh has 1,600 points. The directions' energies are summed on it by tetrahedra, which have no smearing but converge more slowly with the k-mesh. The density, the spin and orbital moments and the elements' shares have a Gaussian smearing of 0.1 eV. The PAW data and the cutoff, of 561 eV, are the defaults of the DFT code.", "The remaining notes are on the crystal's structure and ground state.", "A non-collinear magnetic order, of which none was calculated, is likely to be lower.", "Against the structure on which the magnetic orders were first compared, the lowest one's relaxation strains the crystal by up to 1.1%."]}, "run_times": {"this_property": ["r²SCAN single point (16 atoms, 200 k-points, spin-polarised): 41 s on 8 vCPUs (Intel Xeon).", "NumPy and SciPy, dipolar sum over the spin density: 5 s on 8 vCPUs (Intel Xeon).", "r²SCAN single point with force-theorem magnetic anisotropy, continued from the converged state (16 atoms, 200 k-points, 1,600-point k-mesh for the non-self-consistent bands, spin-polarised): 13 min on 8 vCPUs (Intel Xeon).", "Together these used 1.8 vCPU-hours."]}}